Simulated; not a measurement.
{"material": "3 layers of MoSe₂, stacked as AbA BcB AbA, with added electrons or holes", "series": ["3 layers of MoSe₂, stacked as AbA BcB AbA: the density of added electrons changes"], "method": "Plane-wave PAW DFT in VASP, for free-standing layers, in r²SCAN+rVV10, rev-vdW-DF2, rev-vdW-DF2 with spin–orbit coupling and LDA at 380 eV and 27×27 k-points. Each method's structures were relaxed with no field or carriers, and their atoms are held, so only the electrons respond. Electrons are added, or for a negative density taken away, with Fermi–Dirac fillings at 300 K and a truncated Coulomb interaction. So their field is the same on both sides, as between two distant, equal gates. A point is null where that field would pull the electrons out into the vacuum. Energies are the electrons' free energies. There is no magnetism, and spin–orbit coupling only where it's named, though it can decide which valleys the carriers fill. VASP's BRMIX warning comes at the first mixing, since the runs start from neutral atoms. Each layer's type of structure is assumed, and it may never have been made in that form. The FFT grids are set by hand, so that compared runs share them, and VASP warns wherever one is under its accurate size.", "definitions": "A stacking's letters are its planes' sites from the bottom, with capitals for the anions and a space between layers. The potential's step is the electrostatic potential in the vacuum above less that below, and so is positive where the dipole points up. With carriers, each side's sloping potential is carried on to the plane midway between the outermost atoms. Each list runs over the stated points.", "known_errors": ["Against measurements, r²SCAN+rVV10's mean absolute error, as a share of their mean, is 38% for the steps of MoS₂'s and WSe₂'s bilayers with up to 5×10¹² carriers/cm² (Deb et al., arXiv:2206.12215; 9 values, mostly too high; 82% in changes between like cases, with 8 of 13 the right way; mark missed). The marks are our own, and were set beforehand. In rev-vdW-DF2 with spin–orbit coupling the error is 52%, with 13 of those changes the right way. Those devices had one gate, where this calculation has two, and their authors warn that the probe underestimates the step under a gate.", "With the atoms held, the lattice's own response is missing."], "added_electrons_1e13_per_cm2": [-3, -1, -0.3, 0, 0.3, 1, 3], "stack": {"potential's_step_mV": {"r²SCAN+rVV10": [0.0, 0.0, 0.0, 0.0, 0.0, 0.0, 0.0], "rev-vdW-DF2": [0.0, 0.0, 0.0, 0.0, 0.0, 0.0, 0.0], "rev-vdW-DF2 with spin–orbit coupling": [0.0, 0.0, 0.0, 0.0, 0.0, 0.0, 0.0], "LDA": [0.0, 0.0, 0.0, 0.0, 0.0, 0.0, 0.0]}, "carriers'_share_on_each_layer_from_the_bottom": {"r²SCAN+rVV10": [[0.23, 0.54, 0.23], [0.21, 0.59, 0.21], [0.2, 0.61, 0.2], null, [0.31, 0.38, 0.31], [0.32, 0.36, 0.32], [0.35, 0.29, 0.35]], "rev-vdW-DF2": [[0.22, 0.56, 0.22], [0.2, 0.6, 0.2], [0.19, 0.61, 0.19], null, [0.29, 0.41, 0.29], [0.3, 0.4, 0.3], [0.32, 0.36, 0.32]], "rev-vdW-DF2 with spin–orbit coupling": [[0.22, 0.56, 0.22], [0.2, 0.6, 0.2], [0.19, 0.61, 0.19], null, [0.29, 0.41, 0.29], [0.3, 0.4, 0.3], [0.32, 0.36, 0.32]], "LDA": [[0.21, 0.58, 0.21], [0.2, 0.6, 0.2], [0.19, 0.61, 0.19], null, [0.3, 0.4, 0.3], [0.3, 0.39, 0.3], [0.32, 0.37, 0.32]]}, "Fermi_level_over_the_carriers'_band_edge_meV": {"r²SCAN+rVV10": [-67.0, -8.0, 31.0, null, -74.0, -42.0, -12.0], "rev-vdW-DF2": [-63.0, -7.0, 33.0, null, -70.0, -37.0, -3.0], "rev-vdW-DF2 with spin–orbit coupling": [-63.0, -7.0, 33.0, null, -63.0, -29.0, 6.0], "LDA": [-68.0, -9.0, 31.0, null, -68.0, -34.0, 1.0]}}, "r²SCAN+rVV10_structure_of_the_stack": {"cell_A": [[2.8598, -1.6511, 0.0], [2.8598, 1.6511, 0.0], [0.0, 0.0, 31.0]], "fractional_positions": {"Se": "0.0000 0.0000 0.2345; 0.0000 0.0000 0.3417; 0.3333 0.3333 0.4464; 0.3333 0.3333 0.5536; 0.0000 0.0000 0.6583; 0.0000 0.0000 0.7655", "Mo": "0.3333 0.3333 0.2880; 0.6667 0.6667 0.5000; 0.3333 0.3333 0.7120"}}, "run_times": ["r²SCAN+rVV10 relaxation in VASP, 2 runs (3 atoms): 43 to 107 s each on 8 vCPUs (AMD EPYC).", "r²SCAN+rVV10 relaxation in VASP (9 atoms): 311 s on 16 vCPUs (AMD EPYC).", "r²SCAN+rVV10 single point with carriers in VASP, 7 runs (9 atoms): 135 to 261 s each on 32 vCPUs (AMD EPYC, Intel Xeon).", "rev-vdW-DF2 relaxation in VASP, 2 runs (3 to 9 atoms): 89 to 252 s each on 8 vCPUs (AMD EPYC).", "rev-vdW-DF2 single point with carriers in VASP, 7 runs (9 atoms): 61 to 109 s each on 32 vCPUs (AMD EPYC, Intel Xeon).", "rev-vdW-DF2 single point with carriers and spin–orbit coupling in VASP, 7 runs (9 atoms): 1,537 to 1,908 s each on 32 vCPUs (AMD EPYC).", "LDA relaxation in VASP, 2 runs (3 to 9 atoms): 33 to 442 s each on 8 vCPUs (AMD EPYC).", "LDA single point with carriers in VASP, 7 runs (9 atoms): 69 to 78 s each on 32 vCPUs (AMD EPYC, Intel Xeon)."]}